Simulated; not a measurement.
{"material": "GaN with Sr on 16.7% of the cation sites and Ti on 16.7% of the cation sites, stress-free", "series": ["GaN with 8 X on cation sites and 8 Ti on cation sites, in a cell of 48 formula units, stress-free: the element X changes", "GaN with n Sr on cation sites and n Ti on cation sites, in a cell of 48 formula units, stress-free: the number n changes", "GaN with 8 Sr on cation sites and 8 X on cation sites, in a cell of 48 formula units, stress-free: the element X changes"], "method": "Plane-wave PAW DFT in our DFT code, with static nuclei, in a neutral periodic cell of 48 formula units, Ga32Sr8Ti8N48. Structures were searched with the learned potential PET-MAD, which also proposed the steps, and relaxed on r²SCAN+rVV10's forces at the k-point (¼, ¼, ¼). Values in r²SCAN, PBEsol and LDA are each relaxed again in that functional, on its own lattice, and HSE06's are single points on the r²SCAN+rVV10 structures. Energies, gaps and charges are taken on four k-points that include Γ, after a search for lower electronic states, which also tries spin in the main method, and in the others if the gap is narrow. A gap is between the last filled and the first empty level there, a defect's included. The smooth cutoff is centred at 570 eV, or 510 eV in HSE06. The cell's size and c/a are free, and it keeps its hexagonal or cubic shape. The cations are in one fixed quasi-random arrangement. Coordinations are Hoppe's effective ones, with their weighted bond lengths. Rock salt and zinc blende have a quasi-random arrangement of their own. Two cells' levels are lined up by the mean electrostatic potential at their N atoms. There is no vibrational, surface or interface energy.", "known_errors": ["The checks against measurements give mean differences, for r²SCAN+rVV10 unless another method is named. Our marks were set beforehand. A value's is in brackets, and changes between compositions or stresses have to be within 50% of their size, with 80% going the right way.", "The lattice constant a, against AlScN and GaScN films: 0.8% off on 13 values (mark 1%); the changes are 31% off; 9 of 9 go the right way. This met our marks.", "The ratio c/a, against AlScN, AlBN, GaScN and ZnMgO films: 0.9% off on 20 values (mark 1.5%); the changes are 33% off; 12 of 12 go the right way. This met our marks.", "The HSE06 gap, against AlScN, AlBN, AlYN and ZnMgO films: 12% off on 13 values (mark 10%); the changes are 39% off; 7 of 8 go the right way. This missed our marks.", "The dopant's share past which rock salt is lower than wurtzite, against where it first appears in films: 33% off on 4 values (mark 25%). This missed our marks. It's 49% against 35 to 40% in AlScN, 37% against 58% in ZnMgO, and 19% against 30% in AlCrN.", "Other dopants weren't checked, nor the effects of vacancies or strain.", "VASP's r²SCAN+rVV10 differs by 1% on 7 energies (of 339 meV per formula unit on average).", "In undoped crystals, on 33 energies (of 350 meV per formula unit on average), the differences from the RPA are 3% for r²SCAN+rVV10, 5% for r²SCAN, 9% for PBEsol, 6% for LDA and 4% for HSE06.", "A doped cell's stress-free phases are searched twice, the second time harder. So a lower form may remain.", "Another quasi-random arrangement of the dopants changed 36 energies between phases by 5% on average, and 27 meV per formula unit at most."], "phases": {"wurtzite": {"search": "PET-MAD relaxed 27 starts, of which 0 kept this phase, and r²SCAN+rVV10 refined 2.", "not_found": "In r²SCAN+rVV10 it had 1 of its 24 columns turn over. It ended with a mean buckling of 0.61 Å, 0 columns flat, and its atoms 0.23 Å rms sideways from their sites. That end lies at -53.9 meV per formula unit from the zinc blende phase."}, "rock salt": {"search": "PET-MAD relaxed 27 starts, of which 0 kept this phase, and r²SCAN+rVV10 refined 2.", "not_found": "In r²SCAN+rVV10 it distorted past our own limit of 0.40 Å rms. It ended 0.69 Å rms from that lattice's sites. That end lies at +339.8 meV per formula unit from the zinc blende phase."}, "zinc blende": {"search": "PET-MAD relaxed 51 starts, of which 51 kept this phase, and r²SCAN+rVV10 refined 2.", "r²SCAN+rVV10": {"a_A": 4.671, "volume_per_cation_site_A3": 25.47, "by_element": {"Ga": {"coordination": 3.9, "bond_A": 1.961, "bader_charge_e": 1.6}, "Ti": {"coordination": 4.0, "bond_A": 1.941, "bader_charge_e": 2.01}, "Sr": {"coordination": 4.0, "bond_A": 2.421, "bader_charge_e": 1.45}, "N": {"coordination": 3.4, "bond_A": 1.962, "bader_charge_e": -1.65}}}, "r²SCAN": {"a_A": 4.683}, "PBEsol": {"a_A": 4.671}, "LDA": {"a_A": 4.627}, "gap_eV": {"r²SCAN+rVV10": 1.84, "r²SCAN": 1.84, "PBEsol": 1.45, "LDA": 1.57, "HSE06": 2.67}}}, "r²SCAN+rVV10_structure_of_the_wurtzite_start's_end": {"cell_A": [[9.972, 0.0, 0.0], [0.0, 11.515, 0.0], [0.0, 0.0, 10.711]], "fractional_positions": {"Ga": "0.9970 0.0055 0.9969; 0.1711 0.2466 0.0073; 0.9993 0.1517 0.2451; 0.9941 0.0026 0.5015; 0.1585 0.2507 0.4946; 0.9971 0.1735 0.7465; 0.1594 0.4240 0.6752; 0.9801 0.6707 0.2594; 0.1562 0.9167 0.2543; 0.9836 0.5042 0.4995; 0.9938 0.6655 0.7393; 0.1499 0.9100 0.7495; 0.3334 0.1574 0.2557; 0.5091 0.4114 0.2599; 0.5061 0.2555 0.4939; 0.3301 0.5012 0.0346; 0.5081 0.7299 0.0051; 0.5126 0.9166 0.2650; 0.5166 0.7497 0.4980; 0.5170 0.8986 0.7482; 0.8400 0.2547 0.9895; 0.6721 0.1622 0.2594; 0.6724 0.0011 0.5047; 0.8359 0.2463 0.4986; 0.6718 0.1749 0.7374; 0.8397 0.4160 0.7429; 0.6676 0.4926 0.0052; 0.8286 0.9192 0.2647; 0.6751 0.4985 0.4996; 0.8300 0.7562 0.5101; 0.6748 0.6617 0.7405; 0.8397 0.9302 0.7434", "Sr": "0.1583 0.3984 0.2475; 0.3326 0.9856 0.9963; 0.3339 0.9972 0.4970; 0.3290 0.1588 0.7443; 0.5067 0.4224 0.7639; 0.3302 0.6966 0.7704; 0.6565 0.0202 0.9914; 0.8231 0.7585 0.9802", "Ti": "0.0007 0.4975 0.9983; 0.1521 0.7396 0.0182; 0.1501 0.7485 0.4895; 0.5054 0.2637 0.0178; 0.3378 0.6729 0.2406; 0.3327 0.5080 0.4889; 0.8288 0.4134 0.2446; 0.6698 0.6645 0.2587", "N": "0.9910 0.9905 0.1862; 0.1664 0.2012 0.1788; 0.9976 0.1651 0.4304; 0.1578 0.4296 0.4696; 0.0067 0.0113 0.6826; 0.1377 0.2628 0.6720; 0.0091 0.1732 0.9338; 0.1656 0.4182 0.9990; 0.9607 0.5163 0.1792; 0.1487 0.7449 0.2032; 0.9842 0.6633 0.4406; 0.1277 0.8993 0.4314; 0.9932 0.5058 0.6832; 0.1278 0.7603 0.6606; 0.0294 0.6435 0.9232; 0.1302 0.8831 0.9386; 0.3365 0.9862 0.2333; 0.5071 0.2456 0.2047; 0.3294 0.2045 0.4295; 0.5093 0.4245 0.4426; 0.3318 0.9493 0.7256; 0.5221 0.2411 0.6642; 0.3498 0.1994 0.9626; 0.4908 0.4234 0.9962; 0.3588 0.5149 0.2221; 0.5124 0.7477 0.1988; 0.3322 0.6778 0.4308; 0.5353 0.9020 0.4391; 0.3198 0.5105 0.6583; 0.5344 0.7478 0.6699; 0.3238 0.6679 0.0098; 0.5192 0.8687 0.9239; 0.6708 0.0014 0.2141; 0.8386 0.2508 0.1822; 0.6739 0.1676 0.4390; 0.8366 0.4115 0.4268; 0.6704 0.0047 0.6904; 0.8382 0.2535 0.6827; 0.6642 0.2199 0.9195; 0.8391 0.4204 0.9347; 0.6705 0.4979 0.1957; 0.8194 0.7538 0.2153; 0.6770 0.6616 0.4367; 0.8352 0.9185 0.4501; 0.7033 0.5101 0.6722; 0.8356 0.7569 0.6982; 0.6347 0.6314 0.9198; 0.8508 0.9493 0.9147"}}, "run_times": ["one phase's search with PET-MAD, and its r²SCAN+rVV10 relaxations in our DFT code, 6 runs (96 atoms): 236 to 592 s each on 8 vCPUs (AMD EPYC 9755, Intel Xeon).", "r²SCAN+rVV10 single points in our DFT code, with a search for lower electronic states and Bader charges (96 atoms): 619 s on 8 vCPUs (AMD EPYC 9755).", "the phases, bands and saddle relaxed again in r²SCAN, in our DFT code, with steps from PET-MAD (96 atoms): 39 s on 8 vCPUs (AMD EPYC 9755).", "r²SCAN single points in our DFT code, with a search for lower electronic states (96 atoms): 127 s on 8 vCPUs (AMD EPYC 9755).", "the phases, bands and saddle relaxed again in PBEsol, in our DFT code, with steps from PET-MAD (96 atoms): 39 s on 8 vCPUs (AMD EPYC 9755).", "PBEsol single points in our DFT code, with a search for lower electronic states (96 atoms): 40 s on 8 vCPUs (AMD EPYC 9755).", "the phases, bands and saddle relaxed again in LDA, in our DFT code, with steps from PET-MAD (96 atoms): 57 s on 8 vCPUs (Intel Xeon 6975P-C).", "LDA single points in our DFT code, with a search for lower electronic states (96 atoms): 21 s on 8 vCPUs (AMD EPYC 9755).", "HSE06 single points in our DFT code, with a search for lower electronic states (96 atoms): 13 s on one H100."]}